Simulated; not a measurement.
{"formula": "BaYIn", "space_group": "P4/nmm", "property": "relaxed structure and formation energy", "method": {"name": "r²SCAN", "program": "dft", "known_error": "On layered and molecular crystals in our tests, it missed measured formation enthalpies by 0.09 eV per atom on average, and without dispersion forces made volumes 4% too large. Its competing phases and elements may have used any of our builds. Put on one zero, their energies agreed within 0.13 meV per atom in nine of ten, but about one magnetic run in fifty ended in another state."}, "notes": ["A learned potential took the relaxation's first steps, and DFT finished it. No distortion of lower symmetry was looked for, except any that an order of spins or orbitals brings, so the crystal may be unstable against one.", "The hull is built from a list of measured and predicted phases of these elements, in the same method. Most of those were relaxed by a learned potential and then loosely by DFT, which in a few left the potential's cell as it was.", "In our tests the cohesive energies of 22 transition metals missed by 0.4 eV per atom on average, and a compound carries its elements' errors in proportion.", "The states at the Fermi level are averaged over about 0.1 eV.", "r²SCAN can give a metal moments that are too large, or that the real one lacks, and can choose the wrong order."], "values": {"formation_energy_eV_per_atom": -0.435, "energy_above_hull_meV_per_atom": 50, "cohesive_energy_eV_per_atom": 3.29, "band_gap_eV": 0.0, "states_at_fermi_level_per_eV_per_atom": 0.55, "unenhanced_sommerfeld_coefficient_mJ_per_K2_per_mol_of_atoms": 1.31, "density_g_per_cm3": 5.0, "volume_Å3_per_atom": 37.75, "magnetic_order": "antiferromagnetic", "kind_of_order_is_decided_in_this_method": true, "net_moment_μB_per_formula_unit": 0.0, "dimensions_of_bonding": 2, "is_polar": false, "nearest_neighbours_Å": {"Y–In": 3.21, "Ba–In": 3.72}, "neighbours": {"Ba": "4 In at 3.72 Å, 1 Y at 3.81 Å and 4 Ba at 4.06 Å", "Y": "5 In (4 at 3.21 and 1 at 3.57 Å), 4 Y at 3.57 Å and 1 Ba at 3.81 Å", "In": "5 Y (4 at 3.21 and 1 at 3.57 Å) and 4 Ba at 3.72 Å"}, "lowest_mixture_of_other_formulas": [{"formula": "Y3In2", "space_group": "I4/mcm", "share_of_atoms": 0.556, "formation_energy_eV_per_atom": -0.592, "structure_is_by_analogy": true}, {"formula": "Ba28In11", "space_group": "Imm2", "share_of_atoms": 0.394, "formation_energy_eV_per_atom": -0.395, "structure_is_by_analogy": true}, {"formula": "Ba", "share_of_atoms": 0.051}], "energy_above_that_mixture_meV_per_atom": 50}, "structure": {"origin_choice": 2, "cell": {"a": 4.057, "c": 13.764}, "sites": [["Ba", "2c", 0.25, 0.25, 0.1456], ["Y", "2c", 0.25, 0.25, 0.4226], ["In", "2c", 0.25, 0.25, 0.6822]], "relaxed_in": "r²SCAN", "before_relaxation": {"source": "a calculated one from the Alexandria database", "space_group": "P4/nmm", "origin_choice": 2, "cell": {"a": 4.048, "c": 13.706}, "sites": [["Ba", "2c", 0.25, 0.25, 0.141], ["Y", "2c", 0.25, 0.25, 0.4227], ["In", "2c", 0.25, 0.25, 0.6857]]}}, "notes_on_the_results": {"notes": ["The strongest bonds, judged by their lengths, form layers, and the shortest contact between those is Ba–Ba at 4.93 Å.", "The formation energy is relative to bcc Ba, hcp Y (ferromagnetic in r²SCAN, unlike the real metal; the moments lower that metal by about 40 meV per Y atom) and tetragonal In.", "Another structure of this formula, one from Alexandria in space group P4/nmm too but with its atoms arranged differently, lies 39 meV per atom below the crystal. That structure has a formation energy of −0.474 eV per atom and 38.9 Å³ per atom, and is listed with 6 atoms in its primitive cell. On its own mesh of k-points, that structure's gap is zero in r²SCAN."]}, "run_times": {"relaxation_and_ground_state": ["The learned potential PET-MAD, first guess at the structure, which DFT may not use (6 atoms): 10 s on 4 vCPUs (Intel Xeon).", "r²SCAN single point, 8 runs: from 14 s (6 atoms, 196 k-points, light settings) to 85 s (6 atoms, 196 k-points, spin-polarised, light settings) on 4 vCPUs (Intel Xeon), summing to 4.4 min.", "r²SCAN single point, 2 runs (12 atoms, spin-polarised, light settings): 8 s (100 k-points) and 37 s (128 k-points) on 16 vCPUs.", "r²SCAN relaxation, 3 runs (spin-polarised): from 23 s (6 atoms, 243 k-points, 7 steps) to 28 s (12 atoms, 196 k-points, 5 steps) on 16 vCPUs (Intel Xeon), summing to 77 s.", "r²SCAN single point with band energies (12 atoms, 196 k-points, bands at 70 k-points, spin-polarised): 46 s on 16 vCPUs (Intel Xeon).", "Together these used 63 vCPU-minutes."]}}